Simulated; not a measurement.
{"formula": "Rb3BeH5", "space_group": "I4/mcm", "property": "Bader charges", "method": {"name": "r²SCAN, with Bader's analysis of the density", "program": "our DFT code", "known_error": "In our tests on over 100 crystals, our DFT code's and VASP's mean charges of an element differed by 0.01 e in the median, and by about 0.3 e at most, in perchlorates, where our DFT code's match a calculation with all the electrons."}, "notes": ["Sites are numbered by element in the order of the structure's list, and are given only where an element's atoms differ by 0.05 e or more.", "A Bader charge is not an oxidation state: in a salt it's usually smaller, and in an alloy it also counts how the atoms share the space.", "Our own script averages the atoms' charges, and gives any maximum of the density on a bond between two like atoms of a non-metal or metalloid to those atoms.", "The remaining notes are on the crystal's structure and ground state.", "The gap in r²SCAN is typically 20 to 30% too narrow, by our tests."], "structure": {"cell": {"a": 7.688, "c": 11.185}, "sites": [["Rb", "4a", 0, 0, 0.25], ["Rb", "8h", 0.1769, 0.6769, 0], ["Be", "4b", 0, 0.5, 0.25], ["H", "4c", 0, 0, 0], ["H", "16l", 0.1098, 0.6098, 0.3267]], "relaxed_in": "r²SCAN", "starting_structure": "a calculated one from the Alexandria database"}, "values": {"mean_charges_e": {"Rb": 0.8, "Be": 1.61, "H": -0.8}, "charges_of_unlike_sites_e": {"H1": -0.76, "H2": -0.81}, "mean_basin_volumes_Å3": {"Rb": 28.5, "Be": 2.3, "H": 15.5}}, "ground_state": {"method": "r²SCAN", "program": "our DFT code", "energy_above_hull_meV_per_atom": 8, "magnetic_order": "none"}, "run_times": {"this_property": ["Our DFT code, r²SCAN single point with Bader charges (18 atoms, 5×5×5 k-mesh): 10 s on 4 vCPUs (Intel Xeon)."]}}